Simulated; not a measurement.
{"formula": "La2Si3O9", "space_group": "P6_3/m", "property": "large polarons", "method": {"name": "r²SCAN, by Fröhlich's model and Feynman's solution of it, from the band masses, the Born charges and the vibrations at Γ", "program": "dft", "known_error": "In our tests on six simple semiconductors and halides, the electrons' coupling lay within 20% of the value that follows from measurements in five (listed by Devreese, arXiv:cond-mat/0004497) and was half of it in CuCl (whose measured phonon we took from memory), and holes, edges of d or f bands and compounds of Pb, Bi or Po weren't tested."}, "notes": ["Masses are in electron masses, at the polar phonons' energy from each band edge, and α is the Fröhlich coupling. The model leaves out short-range forces, which can trap a carrier whatever its α.", "The remaining notes are on the crystal's structure and ground state.", "The gap in r²SCAN is typically 20 to 30% too narrow, by our tests."], "caution": "Some of these results are doubtful; see the notes after them.", "structure": {"cell": {"a": 6.786, "c": 10.161}, "sites": [["La", "4f", "1/3", "2/3", 0.0272], ["Si", "6h", 0.2738, 0.0398, 0.25], ["O", "6h", 0.0338, 0.7938, 0.25], ["O", "12i", 0.0419, 0.6362, 0.6175]], "relaxed_in": "r²SCAN", "starting_structure": "a calculated one from the Materials Project"}, "values": {"electron_frohlich_coupling": 5.05, "electron_polaron_binding_meV": 329, "electron_polaron_mass_m_e": 9.0, "hole_frohlich_coupling": 6.85, "hole_polaron_binding_meV": null, "hole_polaron_mass_m_e": null, "mean_longitudinal_polar_phonon_meV": 60}, "ground_state": {"method": "r²SCAN", "program": "dft", "energy_above_hull_meV_per_atom": 43, "magnetic_order": "none"}, "notes_on_the_results": {"notes": ["ε∞ is 2.98 and ε₀ is 9.13, and 1/ε∞ − 1/ε₀, as a mean over directions, is 0.226. The longitudinal polar modes that screen most lie between 27 and 135 meV. One mean stands for them only roughly.", "Electrons, at Γ: the conductivity mass is 1.9, and α uses ⟨√m⟩² = 2.0. Summed over the polar modes, α is 5.05, and with a mean phonon of 60 meV the length √(ħ/2mω) is 5.6 Å. The polaron is bound by 329 meV, and its mass is 9.0. So heavy a carrier, with so short a length, may really be a small polaron, which this model doesn't describe.", "Holes, at K: the conductivity mass is 3.1, and α uses ⟨√m⟩² = 3.7. Summed over the polar modes, α is 6.85, and with a mean phonon of 60 meV the length √(ħ/2mω) is 4.1 Å. The polaron is bound by 477 meV, and its mass is 83. With the band's anisotropy, the coupling is taken to add to the polaron's mass as α = 7.77 would in a round band. By direction and band, the masses run from about 1.8 to 7.0 or more, so one mass stands for them only roughly. The polaron's binding and mass count as no value, since so strongly coupled a carrier may well trap itself and hop, which a large polaron's model doesn't describe.", "The remaining notes are on the crystal's structure and ground state.", "Learned potentials relaxed some other structures of this formula and put them higher, and DFT didn't calculate them, so one may still be lower."]}, "run_times": {"this_property": ["r²SCAN DFPT Γ-point phonons, permittivity and Born charges with their ground state (28 atoms, 48 k-points, further k-points of its own for the field's response): 55 s on 16 vCPUs (AMD EPYC).", "r²SCAN single point with band energies, 2 runs (28 atoms, 48 k-points): 12 s (bands at 70 k-points) and 14 s (bands at 49 k-points) on 16 vCPUs (AMD EPYC).", "Together these used 22 vCPU-minutes."]}}